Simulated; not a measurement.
{"series": "A free film of a compound in the phase wurtzite (P6₃mc) with (10-10) faces, 6 layers of cations thick, in a 2×1 cell, at its crystal's own lattice, with 5 × (H2O taken up) on each face of the cell", "what_changes": "the compound", "about": "These values are gathered from the members' own records, and the series may have further members that aren't given here. A pair of members is compared in the methods that have both. The methods disagree on it if two put it in opposite orders, each by more than any stated margin, and it's otherwise too close to tell if one is within that margin. Signs are counted likewise. A percentage is null where the mean size is within the margin. Agreement between methods doesn't show that they're right.", "quantities": [{"quantity": "the mean surface energy of its two faces, against free H2O at 0 K, in J/m²", "methods_and_checks": ["Single points, in VASP unless another code is named, on r²SCAN+rVV10 structures that the learned potential PET-MAD searched, at 0 K with static nuclei. One-shot HSE06 is HSE06's energy and levels on r²SCAN+rVV10's orbitals, without self-consistency. r²SCAN+rVV10's adsorption energies of water, with no vibrations, against 10 heats measured on oxides' powders: 39% off on average (our mark is 25%), and 10 are too large in size; the changes between them are 59% off (mark 50%), and 26 of 33 go the right way. This missed our marks. r²SCAN+rVV10's adsorption energies of water and ammonia, with no vibrations, against 6 from thermal desorption off single faces of TiO2 and MgO: 24% off on average (our mark is 25%), and 5 are too large in size; the changes between them are 40% off (mark 50%), and 6 of 6 go the right way. This met our marks. r²SCAN+rVV10's surface energies with water, against 7 measured on powders: 62% off on average (our mark is 25%), and 0 are too large in size; the changes between them are 92% off (mark 50%), and 13 of 17 go the right way. This missed our marks. A search with twice the effort, from another seed, found a lower form, by over 0.02 J/m², in 3 of 34 films with an ending or moved ions that keep their phase. The largest gain was 0.09 J/m², or 8% of their mean surface energy. The records give the forms so found, but a film with no such start may have missed as much."], "members": [{"member": "GaN", "note": "It lies on another cut of the crystal than the one that breaks the fewest bonds, on which it ended higher or left its phase. Its cut leaves part of a rumpled layer on each face, so each of its layers here joins parts of two. Like films may lie on either cut, and a difference between them can be mainly due to that. The bare film that its change counts from lies on another cut of the crystal, so that change includes rearranging the film from one cut to the other. Some of its molecules are on no cation, and its levels depend on how those are turned, so they aren't compared.", "r²SCAN+rVV10": -1.761, "r²SCAN": -1.7, "PBEsol": -1.697, "LDA": -2.328, "one-shot HSE06": -1.374}, {"member": "ZnO", "note": "It lies on another cut of the crystal than the one that breaks the fewest bonds, on which it ended higher or left its phase. Its cut leaves part of a rumpled layer on each face, so each of its layers here joins parts of two. Like films may lie on either cut, and a difference between them can be mainly due to that. The bare film that its change counts from lies on another cut of the crystal, so that change includes rearranging the film from one cut to the other. Some of its molecules are on no cation, and its levels depend on how those are turned, so they aren't compared.", "r²SCAN+rVV10": -1.247, "r²SCAN": -1.173, "PBEsol": -1.26, "LDA": -1.838, "one-shot HSE06": -1.006}], "agreement": {"margin": 0.02, "all methods": {"on_each_member's_sign": {"agree": 2, "disagree": 0}, "on_each_pair's_order": {"agree": 1, "disagree": 0}}, "r²SCAN against r²SCAN+rVV10": {"on_each_member's_sign": {"agree": 2, "disagree": 0}, "on_each_pair's_order": {"agree": 1, "disagree": 0}, "mean_difference": 0.0675, "mean_absolute_difference_as_percent_of_the_mean_size": 4.5, "mean_absolute_difference_in_changes_between_members_as_percent_of_their_mean_size": 2.5}, "PBEsol against r²SCAN+rVV10": {"on_each_member's_sign": {"agree": 2, "disagree": 0}, "on_each_pair's_order": {"agree": 1, "disagree": 0}, "mean_difference": 0.0255, "mean_absolute_difference_as_percent_of_the_mean_size": 2.6, "mean_absolute_difference_in_changes_between_members_as_percent_of_their_mean_size": 15.0}, "LDA against r²SCAN+rVV10": {"on_each_member's_sign": {"agree": 2, "disagree": 0}, "on_each_pair's_order": {"agree": 1, "disagree": 0}, "mean_difference": -0.579, "mean_absolute_difference_as_percent_of_the_mean_size": 38.5, "mean_absolute_difference_in_changes_between_members_as_percent_of_their_mean_size": 4.7}, "one-shot HSE06 against r²SCAN+rVV10": {"on_each_member's_sign": {"agree": 2, "disagree": 0}, "on_each_pair's_order": {"agree": 1, "disagree": 0}, "mean_difference": 0.314, "mean_absolute_difference_as_percent_of_the_mean_size": 20.9, "mean_absolute_difference_in_changes_between_members_as_percent_of_their_mean_size": 28.4}}}, {"quantity": "the film's energy over the compound's usual crystal, against free H2O at 0 K, in meV per cation", "methods_and_checks": ["Single points, in VASP unless another code is named, on r²SCAN+rVV10 structures that the learned potential PET-MAD searched, at 0 K with static nuclei. One-shot HSE06 is HSE06's energy and levels on r²SCAN+rVV10's orbitals, without self-consistency. r²SCAN+rVV10's adsorption energies of water, with no vibrations, against 10 heats measured on oxides' powders: 39% off on average (our mark is 25%), and 10 are too large in size; the changes between them are 59% off (mark 50%), and 26 of 33 go the right way. This missed our marks. r²SCAN+rVV10's adsorption energies of water and ammonia, with no vibrations, against 6 from thermal desorption off single faces of TiO2 and MgO: 24% off on average (our mark is 25%), and 5 are too large in size; the changes between them are 40% off (mark 50%), and 6 of 6 go the right way. This met our marks. r²SCAN+rVV10's surface energies with water, against 7 measured on powders: 62% off on average (our mark is 25%), and 0 are too large in size; the changes between them are 92% off (mark 50%), and 13 of 17 go the right way. This missed our marks. A search with twice the effort, from another seed, found a lower form, by over 0.02 J/m², in 3 of 34 films with an ending or moved ions that keep their phase. The largest gain was 0.09 J/m², or 8% of their mean surface energy. The records give the forms so found, but a film with no such start may have missed as much."], "members": [{"member": "GaN", "note": "It lies on another cut of the crystal than the one that breaks the fewest bonds, on which it ended higher or left its phase. Its cut leaves part of a rumpled layer on each face, so each of its layers here joins parts of two. Like films may lie on either cut, and a difference between them can be mainly due to that. The bare film that its change counts from lies on another cut of the crystal, so that change includes rearranging the film from one cut to the other. Some of its molecules are on no cation, and its levels depend on how those are turned, so they aren't compared.", "r²SCAN+rVV10": -302.7, "r²SCAN": -292.2, "PBEsol": -291.6, "LDA": -400.2, "one-shot HSE06": -236.2}, {"member": "ZnO", "note": "It lies on another cut of the crystal than the one that breaks the fewest bonds, on which it ended higher or left its phase. Its cut leaves part of a rumpled layer on each face, so each of its layers here joins parts of two. Like films may lie on either cut, and a difference between them can be mainly due to that. The bare film that its change counts from lies on another cut of the crystal, so that change includes rearranging the film from one cut to the other. Some of its molecules are on no cation, and its levels depend on how those are turned, so they aren't compared.", "r²SCAN+rVV10": -218.0, "r²SCAN": -205.1, "PBEsol": -220.2, "LDA": -321.3, "one-shot HSE06": -175.8}], "agreement": {"margin": 3.0, "all methods": {"on_each_member's_sign": {"agree": 2, "disagree": 0}, "on_each_pair's_order": {"agree": 1, "disagree": 0}}, "r²SCAN against r²SCAN+rVV10": {"on_each_member's_sign": {"agree": 2, "disagree": 0}, "on_each_pair's_order": {"agree": 1, "disagree": 0}, "mean_difference": 11.7, "mean_absolute_difference_as_percent_of_the_mean_size": 4.5, "mean_absolute_difference_in_changes_between_members_as_percent_of_their_mean_size": 2.8}, "PBEsol against r²SCAN+rVV10": {"on_each_member's_sign": {"agree": 2, "disagree": 0}, "on_each_pair's_order": {"agree": 1, "disagree": 0}, "mean_difference": 4.45, "mean_absolute_difference_as_percent_of_the_mean_size": 2.6, "mean_absolute_difference_in_changes_between_members_as_percent_of_their_mean_size": 15.7}, "LDA against r²SCAN+rVV10": {"on_each_member's_sign": {"agree": 2, "disagree": 0}, "on_each_pair's_order": {"agree": 1, "disagree": 0}, "mean_difference": -100.0, "mean_absolute_difference_as_percent_of_the_mean_size": 38.6, "mean_absolute_difference_in_changes_between_members_as_percent_of_their_mean_size": 6.8}, "one-shot HSE06 against r²SCAN+rVV10": {"on_each_member's_sign": {"agree": 2, "disagree": 0}, "on_each_pair's_order": {"agree": 1, "disagree": 0}, "mean_difference": 54.3, "mean_absolute_difference_as_percent_of_the_mean_size": 20.9, "mean_absolute_difference_in_changes_between_members_as_percent_of_their_mean_size": 28.7}}}, {"quantity": "the energy of the change from the bare film, against free H2O at 0 K, in eV for each (H2O taken up)", "methods_and_checks": ["Single points, in VASP unless another code is named, on r²SCAN+rVV10 structures that the learned potential PET-MAD searched, at 0 K with static nuclei. One-shot HSE06 is HSE06's energy and levels on r²SCAN+rVV10's orbitals, without self-consistency. r²SCAN+rVV10's adsorption energies of water, with no vibrations, against 10 heats measured on oxides' powders: 39% off on average (our mark is 25%), and 10 are too large in size; the changes between them are 59% off (mark 50%), and 26 of 33 go the right way. This missed our marks. r²SCAN+rVV10's adsorption energies of water and ammonia, with no vibrations, against 6 from thermal desorption off single faces of TiO2 and MgO: 24% off on average (our mark is 25%), and 5 are too large in size; the changes between them are 40% off (mark 50%), and 6 of 6 go the right way. This met our marks. r²SCAN+rVV10's surface energies with water, against 7 measured on powders: 62% off on average (our mark is 25%), and 0 are too large in size; the changes between them are 92% off (mark 50%), and 13 of 17 go the right way. This missed our marks. A search with twice the effort, from another seed, found a lower form, by over 0.02 J/m², in 3 of 34 films with an ending or moved ions that keep their phase. The largest gain was 0.09 J/m², or 8% of their mean surface energy. The records give the forms so found, but a film with no such start may have missed as much."], "members": [{"member": "GaN", "note": "It lies on another cut of the crystal than the one that breaks the fewest bonds, on which it ended higher or left its phase. Its cut leaves part of a rumpled layer on each face, so each of its layers here joins parts of two. Like films may lie on either cut, and a difference between them can be mainly due to that. The bare film that its change counts from lies on another cut of the crystal, so that change includes rearranging the film from one cut to the other. Some of its molecules are on no cation, and its levels depend on how those are turned, so they aren't compared.", "r²SCAN+rVV10": -1.591, "r²SCAN": -1.475, "PBEsol": -1.43, "LDA": -1.751, "one-shot HSE06": -1.306}, {"member": "ZnO", "note": "It lies on another cut of the crystal than the one that breaks the fewest bonds, on which it ended higher or left its phase. Its cut leaves part of a rumpled layer on each face, so each of its layers here joins parts of two. Like films may lie on either cut, and a difference between them can be mainly due to that. The bare film that its change counts from lies on another cut of the crystal, so that change includes rearranging the film from one cut to the other. Some of its molecules are on no cation, and its levels depend on how those are turned, so they aren't compared.", "r²SCAN+rVV10": -1.065, "r²SCAN": -0.961, "PBEsol": -0.948, "LDA": -1.247, "one-shot HSE06": -0.845}], "agreement": {"margin": 0.03, "all methods": {"on_each_member's_sign": {"agree": 2, "disagree": 0}, "on_each_pair's_order": {"agree": 1, "disagree": 0}}, "r²SCAN against r²SCAN+rVV10": {"on_each_member's_sign": {"agree": 2, "disagree": 0}, "on_each_pair's_order": {"agree": 1, "disagree": 0}, "mean_difference": 0.11, "mean_absolute_difference_as_percent_of_the_mean_size": 8.3, "mean_absolute_difference_in_changes_between_members_as_percent_of_their_mean_size": 2.3}, "PBEsol against r²SCAN+rVV10": {"on_each_member's_sign": {"agree": 2, "disagree": 0}, "on_each_pair's_order": {"agree": 1, "disagree": 0}, "mean_difference": 0.139, "mean_absolute_difference_as_percent_of_the_mean_size": 10.5, "mean_absolute_difference_in_changes_between_members_as_percent_of_their_mean_size": 8.4}, "LDA against r²SCAN+rVV10": {"on_each_member's_sign": {"agree": 2, "disagree": 0}, "on_each_pair's_order": {"agree": 1, "disagree": 0}, "mean_difference": -0.171, "mean_absolute_difference_as_percent_of_the_mean_size": 12.9, "mean_absolute_difference_in_changes_between_members_as_percent_of_their_mean_size": 4.2}, "one-shot HSE06 against r²SCAN+rVV10": {"on_each_member's_sign": {"agree": 2, "disagree": 0}, "on_each_pair's_order": {"agree": 1, "disagree": 0}, "mean_difference": 0.252, "mean_absolute_difference_as_percent_of_the_mean_size": 19.0, "mean_absolute_difference_in_changes_between_members_as_percent_of_their_mean_size": 12.4}}}, {"quantity": "the mean surface stress, in N/m", "methods_and_checks": ["Single points, in VASP unless another code is named, on r²SCAN+rVV10 structures that the learned potential PET-MAD searched, at 0 K with static nuclei. One-shot HSE06 is HSE06's energy and levels on r²SCAN+rVV10's orbitals, without self-consistency. It hasn't been checked against measurements. A search with twice the effort, from another seed, found a lower form, by over 0.02 J/m², in 3 of 34 films with an ending or moved ions that keep their phase. The largest gain was 0.09 J/m², or 8% of their mean surface energy. The records give the forms so found, but a film with no such start may have missed as much."], "members": [{"member": "GaN", "note": "It lies on another cut of the crystal than the one that breaks the fewest bonds, on which it ended higher or left its phase. Its cut leaves part of a rumpled layer on each face, so each of its layers here joins parts of two. Like films may lie on either cut, and a difference between them can be mainly due to that. The bare film that its change counts from lies on another cut of the crystal, so that change includes rearranging the film from one cut to the other. Some of its molecules are on no cation, and its levels depend on how those are turned, so they aren't compared.", "r²SCAN+rVV10": 1.02}, {"member": "ZnO", "note": "It lies on another cut of the crystal than the one that breaks the fewest bonds, on which it ended higher or left its phase. Its cut leaves part of a rumpled layer on each face, so each of its layers here joins parts of two. Like films may lie on either cut, and a difference between them can be mainly due to that. The bare film that its change counts from lies on another cut of the crystal, so that change includes rearranging the film from one cut to the other. Some of its molecules are on no cation, and its levels depend on how those are turned, so they aren't compared.", "r²SCAN+rVV10": 0.05}]}, {"quantity": "the polar shift in the film's middle, as a percentage of the crystal's", "methods_and_checks": ["Single points, in VASP unless another code is named, on r²SCAN+rVV10 structures that the learned potential PET-MAD searched, at 0 K with static nuclei. One-shot HSE06 is HSE06's energy and levels on r²SCAN+rVV10's orbitals, without self-consistency. It hasn't been checked against measurements. A search with twice the effort, from another seed, found a lower form, by over 0.02 J/m², in 3 of 34 films with an ending or moved ions that keep their phase. The largest gain was 0.09 J/m², or 8% of their mean surface energy. The records give the forms so found, but a film with no such start may have missed as much. With hydrogen on the faces, the levels depend on which of several nearly tied arrangements is lowest. In 33 of our first 94 watered films with several forms, those within 0.1 eV of each other differed by over 0.5 eV in the vacuum's step, and by up to 1.9 eV, or 30% of an ionisation energy."], "members": [{"member": "GaN", "note": "It lies on another cut of the crystal than the one that breaks the fewest bonds, on which it ended higher or left its phase. Its cut leaves part of a rumpled layer on each face, so each of its layers here joins parts of two. Like films may lie on either cut, and a difference between them can be mainly due to that. The bare film that its change counts from lies on another cut of the crystal, so that change includes rearranging the film from one cut to the other. Some of its molecules are on no cation, and its levels depend on how those are turned, so they aren't compared.", "r²SCAN+rVV10": 100.0}, {"member": "ZnO", "note": "It lies on another cut of the crystal than the one that breaks the fewest bonds, on which it ended higher or left its phase. Its cut leaves part of a rumpled layer on each face, so each of its layers here joins parts of two. Like films may lie on either cut, and a difference between them can be mainly due to that. The bare film that its change counts from lies on another cut of the crystal, so that change includes rearranging the film from one cut to the other. Some of its molecules are on no cation, and its levels depend on how those are turned, so they aren't compared.", "r²SCAN+rVV10": 100.0}]}]}